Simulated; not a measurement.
{"formula": "Eu5O4(SeO3)2Cl3", "space_group": "C2/m", "property": "band gap", "method": {"name": "HSE06, without phonons or spin–orbit coupling", "program": "dft", "known_error": "We have no test on trivalent europium, whose empty 4f level may set the gap, and in our tests on three chalcogenides of divalent europium, whose gaps start from 4f levels, HSE06 was 1 to 1.5 eV narrower than the measured gap."}, "notes": ["HSE06 with spin–orbit coupling isn't set up here for magnets.", "Spin–orbit coupling, which is left out, splits a partly filled f shell, and may change this gap markedly.", "Coordinates of k are in the reciprocal axes of the conventional cell.", "The remaining notes are on the crystal's structure and ground state.", "r²SCAN puts Eu's filled 4f levels too high, which narrows the gap of a compound of divalent Eu or closes it, and its volume can be 5% too small. It also binds trivalent Eu too weakly, by about 0.6 eV for each Eu atom beyond its usual error, in our test against measurement.", "r²SCAN can choose the wrong magnetic order, or give one to a crystal that really has none."], "caution": "The crystal's structure or ground state is in some doubt; see the notes after the results.", "values": {"band_gap_eV": 2.23, "gap_type": "direct", "valence_top_at": "Γ", "conduction_bottom_at": "Γ", "least_direct_gap_eV": 2.23, "band_gap_with_spin_orbit_eV": null}, "structure": {"cell": {"a": 12.551, "b": 5.446, "c": 9.918, "beta": 89.44}, "sites": [["Eu", "2a", 0, 0, 0], ["Eu", "4i", 0.291, 0, 0.8907], ["Eu", "4i", 0.3952, 0, 0.2414], ["Se", "4i", 0.0869, 0, 0.3119], ["Cl", "2d", 0, 0.5, 0.5], ["Cl", "4i", 0.1678, 0, 0.6442], ["O", "4i", 0.216, 0, 0.2699], ["O", "8j", 0.0501, 0.2387, 0.206], ["O", "8j", 0.1457, 0.2532, 0.9413]], "relaxed_in": "r²SCAN", "starting_structure": "a guess, made by putting other elements into another crystal's structure, and relaxing or resizing it with learned potentials"}, "ground_state": {"method": "r²SCAN", "program": "dft", "energy_above_hull_meV_per_atom": 0, "band_gap_eV": 0.07, "magnetic_order": "ferromagnetic", "kind_of_order_is_decided_in_this_method": false}, "notes_on_the_results": {"notes": ["Both edges belong to the majority spin.", "The valence bands are as high at the zone-boundary point k = (1, 0, 0.5), to within 0.01 eV.", "The remaining notes are on the crystal's structure and ground state.", "Its Eu has a moment of about 6 μB, which marks it as trivalent, or nearly so. The real trivalent ion has no moment in its ground state, since its orbital moment, which is left out here, cancels its spin. r²SCAN also puts its one empty majority-spin 4f level at or just above the Fermi level, which closes any real gap or makes it far too narrow.", "The magnetic order is undecided, since the lowest states are too close to rank with confidence."]}, "run_times": {"this_property": ["HSE06 single point with band energies (20 atoms, 30 k-points, bands at 7 k-points, spin-polarised): 3.0 min on 16 vCPUs (Intel Xeon)."]}}